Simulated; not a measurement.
{"formula": "CaWBO5", "space_group": "C2/c", "property": "refractive index and optical absorption", "method": {"name": "r²SCAN+U by independent particles, moved to HSE06's gap, without excitons, local fields, phonons or spin–orbit coupling", "program": "dft", "known_error": "We have no test on magnets, and in our tests on 54 other crystals with direct gaps over 1.2 eV, it missed the refractive index measured below the gap by 3% on average."}, "notes": ["In a magnet one shift for all transitions is crude, and those within an ion's own shell, which colour many such crystals, are missing. If p, d or f levels of W form a band edge, spin–orbit coupling mixes them, which can brighten a weak or forbidden transition, though not one that parity forbids, and can shrink the spread between polarisations.", "Spin–orbit coupling, which is left out, may change the gap and this spectrum.", "The onsets share the error of HSE06's gap. In our one test on a magnet of a 4d or 5d metal HSE06's gap was about 2 eV wider than the measured one, and in 44 magnetic insulators of 3d metals it missed by 0.7 eV on average.", "The remaining notes are on the crystal's structure and ground state.", "The gap in r²SCAN+U may be too narrow, but a U on Mo or W can also open a gap in a crystal that is really a metal.", "The magnetic orders were compared without spin–orbit coupling, which is strong on W, and can change which is lowest.", "r²SCAN+U can choose the wrong magnetic order, or give one to a crystal that really has none.", "A U can give moments to a compound with one d electron that really has none, as it does the metal SrVO₃, and VO₂, whose ions really pair."], "caution": "Some of these results are doubtful; see the notes after them.", "values": {"refractive_index_at_long_wavelengths": 2.22, "electronic_permittivity": 4.93, "refractive_index_at_589_nm": 2.23, "refractive_index_at_589_nm_by_polarisation": {"along c": 2.31, "perpendicular to the bc plane": 2.16, "along b": 2.21}, "birefringence_at_long_wavelengths": 0.241, "birefringence_at_589_nm": 0.145, "abbe_number": null, "onset_of_direct_absorption_at_1_per_μm_eV": 1.61, "onset_above_band_gap_eV": 0.36, "onset_of_direct_absorption_at_10_per_μm_eV": 2.03, "direct_absorption_at_589_nm_per_μm": 21, "efficiency_of_an_ideal_solar_cell_0.5_μm_thick_by_direct_absorption_percent": 21.9}, "structure": {"cell": {"a": 6.366, "b": 8.403, "c": 7.167, "beta": 114.35}, "sites": [["Ca", "4e", 0, 0.3418, 0.25], ["W", "4a", 0, 0, 0], ["B", "4e", 0, 0.6871, 0.25], ["O", "4e", 0, 0.0763, 0.25], ["O", "8f", 0.0972, 0.2156, 0.6311], ["O", "8f", 0.1796, 0.4232, 0.8953]], "relaxed_in": "r²SCAN+U (U = 3 eV on W)", "starting_structure": "a calculated one from the Alexandria database"}, "ground_state": {"method": "r²SCAN+U", "program": "dft", "energy_above_hull_meV_per_atom": 110, "magnetic_order": "antiferromagnetic"}, "notes_on_the_results": {"notes": ["Every transition is moved up by 0.03 eV, which makes the least direct gap 1.49 eV, as in HSE06. The band gap in HSE06 is 1.25 eV, and without phonons nothing is absorbed between the two.", "The transition across r²SCAN+U's least direct gap is forbidden or nearly so: its Kane energy 2|p|²/m is under 0.01 eV. The first transition at that point whose mean Kane energy is 1 eV or more lies 2.54 eV higher.", "Some polarisation reaches 1 per μm at 1.56 eV, and at 1.98 eV all of them do, a spread of 0.42 eV. The first polarisation lies at 3° from c and the last along b, 90° apart.", "Up to 8 eV, the mean ε₂, smoothed by 0.1 eV, has peaks of 2.8 at 2.1 eV and 4.7 at 5.2 eV.", "Light of 589 nm lies above the direct gap, so the index there is the real part of a complex one, which we haven't tested and which can change fast with the wavelength. The mean index doesn't rise from 656 nm to 486, where it is 2.46 and 2.06, so it has no Abbe number.", "The mean indices, the absorption, its onsets and the efficiency are from n and k averaged over the three principal polarisations, whose permittivities are the eigenvalues of the complex tensor. The electronic permittivity is the mean of those eigenvalues in the static limit, and so needn't be the mean index squared. At 589 nm the three polarisations have indices of 2.16, 2.21 and 2.31, and coefficients 4πk/λ of 3.6, 2.0 and 57 per μm. The onsets that are given for single polarisations are for linear ones, which needn't be these. Where the polarisations differ much, a real film or powder can be far from their mean, depending on its grains' size and orientation. Strong transitions at lower photon energies push at least one polarisation's ε₁ near or below zero there. Local fields and those transitions' lifetimes would move and weaken that resonance, so the values at this wavelength are only rough.", "Sunlight (AM1.5G) offers 37.7 mA/cm² above the band gap of 1.25 eV, of which a film 500 nm thick on a mirror, with no reflection at its front, absorbs 25.2 by direct transitions. With only the radiative loss of a perfect absorber with that gap, a film's efficiency would be 21.9%.", "HSE06 can hold up moments and open a false gap in a compound of a 4d or 5d metal that is really a metal, as many ruthenates and molybdates are.", "The remaining notes are on the crystal's structure and ground state.", "The lowest calculated mixture of competing phases rests on the fitted energy of W, with which that metal's compounds are usually off by 0.1 eV for each of its atoms, and seldom by over 0.3. Alloys and other metal-rich compounds of W are left out in r²SCAN+U, and one of them might lower the mixture."]}, "run_times": {"this_property": ["HSE06 single point with band energies, 2 runs (32 atoms, 24 k-points, bands at 6 k-points, spin-polarised): 57 to 60 s each on 16 vCPUs (AMD EPYC).", "PBEsol+U single point, 2 runs (32 atoms, 8 k-points, spin-polarised): 13 to 14 s each on 4 vCPUs (AMD EPYC).", "PBEsol+U search for the lowest filling of the orbitals (32 atoms, 8 k-points, spin-polarised, light settings): 93 s on 4 vCPUs (AMD EPYC).", "r²SCAN+U single point with independent-particle optics (32 atoms, 120 k-points, 60-point k-mesh for the optics, 236 bands, k·p interpolation between the k-points, spin-polarised): 99 s on 16 vCPUs (AMD EPYC).", "r²SCAN+U single point with independent-particle optics (32 atoms, 120 k-points, 1 k-point for the optics, 80 empty bands, spin-polarised): 46 s on 16 vCPUs (AMD EPYC).", "Together these used 78 vCPU-minutes."]}}